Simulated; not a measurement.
{"formula": "FeGe", "space_group": "P6/mmm", "property": "surface energy and work function", "of": {"face": "(1 0 -1 0)", "terminations": ["FeGe, with Ge at 1.44 Å beneath it as cut", "Ge, with 2 Fe at 0.72 Å beneath it as cut"]}, "method": {"name": "r²SCAN on a slab", "program": "dft", "known_error": "In our r²SCAN tests on four faces of Fe and Ni, work functions were 0.25 to 1.0 eV too low, and Fe's mean surface energy matched measurement; other magnets' are untested."}, "notes": ["The slab was started in the crystal's magnetic order, and no other was tried at the face.", "The surface stress is rough: in our test on one face of a metal, it went from 0.8 to 1.9 N/m with the mesh and the thickness.", "The moments are sizes, for each element's outermost atoms, however deep those lie. Each is within a sphere whose radius is about 0.4 of its atom's shortest bond, so a change in that bond at the face changes the value by that alone.", "The cut breaks 19.6 Fe–Ge (2.49 to 2.50 Å) and 9.8 Fe–Fe (2.49 Å) bonds per nm², for the two new faces together.", "The slab's two sides differ, so its energy and stress are their means, and any pair of numbers is in the order of the terminations.", "The slab is bare and stoichiometric. A learned potential (PET-OMat) chose its cut and starting positions, from which r²SCAN relaxed it, with its middle held. A reconstruction may have been missed, and no other thickness was tried.", "The remaining notes are on the crystal's structure and ground state.", "r²SCAN puts the magnetic metals Cr, Fe and Co too low in energy beside many of their compounds, so one that has been made can seem unstable, most of all where that element is among its competing phases.", "r²SCAN can give a metal moments that are too large, or that the real one lacks, and can choose the wrong order."], "caution": "The crystal's structure or ground state is in some doubt; see the notes after the results.", "values": {"mean_surface_energy_J_per_m2": 1.3, "work_function_eV": [4.47, 4.5], "mean_tensile_surface_stress_averaged_over_directions_N_per_m": 0.8, "outer_atoms_move_out_from_slab_middle_A": [{"Fe": -0.09, "Ge": 0.04}, {"Ge": -0.18}], "moment_within_spheres_of_topmost_atoms_μB": [{"Fe": 2.63}, {"Fe": 2.46}], "their_moment_within_spheres_in_the_crystal_μB": [{"Fe": 2.34}, {"Fe": 2.34}]}, "structure": {"cell": {"a": 4.986, "c": 4.087}, "sites": [["Fe", "3f", 0.5, 0, 0], ["Ge", "1a", 0, 0, 0], ["Ge", "2d", "1/3", "2/3", 0.5]], "relaxed_in": "r²SCAN", "starting_structure": "a calculated one from the Materials Project", "slab": {"atoms": 36, "thickness_A": 13.0, "surface_cell": {"a": 4.99, "b": 8.17, "gamma": 90.0}}}, "ground_state": {"method": "r²SCAN", "program": "dft", "energy_above_hull_meV_per_atom": 58, "magnetic_order": "antiferromagnetic", "kind_of_order_is_decided_in_this_method": false}, "notes_on_the_results": {"notes": ["Another cut of this face gives 1.28 J/m².", "The remaining notes are on the crystal's structure and ground state.", "The magnetic order is undecided, since the lowest states are too close to rank with confidence."]}, "run_times": {"this_property": ["The learned potential PET-OMat, first guess at the structure, which DFT may not use (12 atoms): 7 s on 4 vCPUs (AMD EPYC).", "The learned potential PET-OMat, screening and relaxations of candidate slabs, 3 runs (at most 96 atoms): from 54 s (1 face) to 2.1 min (12 faces) on 16 vCPUs, summing to 4.0 min.", "r²SCAN relaxation in a fixed cell, 6 runs (spin-polarised, cell with vacuum): from 31 s (24 atoms, 64 k-points, 4 steps) to 3.6 min (48 atoms, 32 k-points, 4 steps) on 16 vCPUs (AMD EPYC), summing to 11 min.", "r²SCAN single point, 10 runs (spin-polarised): from 12 s (12 atoms, 968 k-points) to 2.8 min (48 atoms, 55 k-points, cell with vacuum) on 16 vCPUs (AMD EPYC), summing to 13 min.", "Together these used 7.5 vCPU-hours.", "These runs were for 6 cuts of its faces together."]}}